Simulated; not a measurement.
{"formula": "PdVS2", "space_group": "P-6m2", "property": "surface energy and work function", "of": {"face": "(1 0 -1 1)", "terminations": ["S, with V at 0.35 Å beneath it as cut", "S, with Pd at 0.78 Å beneath it as cut"]}, "method": {"name": "r²SCAN on a slab", "program": "dft", "known_error": "In our r²SCAN tests, work functions were 0.2 eV too low on average and up to 0.7 (37 faces of 16 crystals), and five elements' mean surface energies within 21% of measurement; compounds' are untested."}, "notes": ["The surface stress is rough: in our test on one face of a metal, it went from 0.8 to 1.9 N/m with the mesh and the thickness.", "The cut breaks 12.0 V–S (2.32 Å) and 8.0 V–V (3.13 Å) bonds per nm², for the two new faces together.", "The slab's two sides differ, so its energy and stress are their means, and any pair of numbers is in the order of the terminations.", "The slab is bare and stoichiometric. A learned potential (PET-OMat) chose its cut and starting positions, from which r²SCAN relaxed it, with its middle held. A reconstruction may have been missed, and no other thickness was tried."], "structure": {"cell": {"a": 3.129, "c": 7.508}, "sites": [["Pd", "1a", 0, 0, 0], ["V", "1d", "1/3", "2/3", 0.5], ["S", "2g", 0, 0, 0.3052]], "relaxed_in": "r²SCAN", "starting_structure": "a calculated one from the Alexandria database", "slab": {"atoms": 16, "thickness_A": 10.2, "surface_cell": {"a": 3.13, "b": 8.13, "gamma": 78.9}}}, "values": {"mean_surface_energy_J_per_m2": 1.15, "work_function_eV": [4.74, 5.31], "mean_tensile_surface_stress_averaged_over_directions_N_per_m": 1.7, "outer_atoms_move_out_from_slab_middle_A": [{"S": 0.17}, {"S": 0.06}]}, "ground_state": {"method": "r²SCAN", "program": "dft", "energy_above_hull_meV_per_atom": 100, "magnetic_order": "none"}, "notes_on_the_results": {"notes": ["Another cut of this face gives 1.11 J/m², as the mean of its two sides.", "The remaining notes are on the crystal's structure and ground state.", "Another structure of this formula, one from OQMD in space group P6_3/mmc, lies 8 meV per atom below the crystal."]}, "run_times": {"this_property": ["The learned potential PET-OMat, first guess at the structure, which DFT may not use (4 atoms): 8 s on 4 vCPUs (AMD EPYC).", "The learned potential PET-OMat, screening and relaxations of candidate slabs, 3 runs (at most 96 atoms): from 24 s (1 face) to 3.8 min (12 faces) on 16 vCPUs, summing to 5.2 min.", "r²SCAN relaxation in a fixed cell, 3 runs (16 atoms, 60 k-points, cell with vacuum, 5 steps): 17 to 27 s each on 16 vCPUs (AMD EPYC), summing to 68 s.", "r²SCAN relaxation in a fixed cell (8 atoms, 144 k-points, cell with vacuum, 4 steps): 15 s on 4 vCPUs (AMD EPYC).", "r²SCAN single point, 3 runs (16 atoms, cell with vacuum): from 23 s (126 k-points) to 53 s (144 k-points) on 16 vCPUs, summing to 1.8 min.", "r²SCAN single point, 4 runs: from 15 s (4 atoms, 2,916 k-points) to 90 s (4 atoms, 3,276 k-points) on 4 vCPUs, summing to 3.1 min.", "Together these used 2.4 vCPU-hours.", "These runs were for 4 cuts of its faces together."]}}